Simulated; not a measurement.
{"formula": "Cu3Ni4ZrO12", "space_group": "Im-3", "property": "magnetic moments under pressure", "method": {"name": "r²SCAN+U (U = 2.4 eV on Ni), from cells of slightly less and more volume with the shape and atoms relaxed, at 0 K", "program": "dft", "known_error": "In our tests of r²SCAN on three strongly magnetic metals, the net moment's fall with pressure was within 12% of the measured one in two of them, but three times too small in YFe₂, and in 29 crystals whose d ln m/d ln V was 1 or more, another meta-GGA found no magnetic order in half, and typically differed by a factor of two in the rest."}, "notes": ["The remaining notes are on the crystal's structure and ground state.", "r²SCAN binds monovalent Cu in oxides too weakly against divalent Cu and the metal, by about 0.1 eV for each Cu atom in our test against measurement. So it makes Cu₂O unstable against CuO and Cu, though the real one is stable.", "r²SCAN+U can choose the wrong magnetic order, or give one to a crystal that really has none."], "caution": "The crystal's structure or ground state is in some doubt; see the notes after the results.", "structure": {"cell": {"a": 7.162}, "sites": [["Cu", "6b", 0, 0.5, 0.5], ["Ni", "8c", 0.25, 0.25, 0.25], ["Zr", "2a", 0, 0, 0], ["O", "24g", 0, 0.1654, 0.2993]], "relaxed_in": "r²SCAN+U (U = 2.4 eV on Ni)", "starting_structure": "a calculated one from the Open Quantum Materials Database"}, "values": {"log_moment_slope_with_log_volume": 1.04, "hydrostatic_bulk_modulus_GPa": 222}, "ground_state": {"method": "r²SCAN+U", "program": "dft", "energy_above_hull_meV_per_atom": 67, "magnetic_order": "ferromagnetic"}, "notes_on_the_results": {"notes": ["With 2% less and more volume (steps of 0.02 in ln V), and the shape and atoms relaxed, in the same magnetic order, the pressure changes by +4.65 and −4.23 GPa, which is a bulk modulus of 222 GPa.", "The integral of the spin density's size, which is 0.31 μB per atom, changes by −2.02% when squeezed and by +2.16% when stretched, so d ln m/d ln V is 1.04. The net moment doesn't change.", "The remaining notes are on the crystal's structure and ground state.", "The Ni ions lie on a symmetry axis and, by a rough count from the net moment, may have their d level partly filled, and no run started from a Jahn–Teller distortion that alternates from ion to ion. So r²SCAN+U could have missed a gap that needs such a distortion, or an order of the orbitals or charges.", "The crystal comes out as a metal with its U, which suits insulators: a U favours moments, and an order of charges or orbitals that would open a gap can be missed."]}, "run_times": {"this_property": ["r²SCAN+U relaxation in a fixed cell, 3 runs (20 atoms, 8×8×8 k-mesh, spin-polarised): from 16 s (1 step) to 39 s (3 steps) on 16 vCPUs (AMD EPYC), summing to 80 s."]}}